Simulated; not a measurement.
{"formula": "Rb3Sb2Br9", "space_group": "P-3m1", "property": "relaxed structure and ground state", "method": {"name": "r²SCAN+rVV10", "program": "dft", "spin_orbit_shift_from": {"band gap": "r²SCAN+rVV10+SOC", "formation energy": "r²SCAN+rVV10+SOC"}, "in_general": "The crystal is relaxed with density functional theory in a plane-wave PAW code, using r²SCAN+rVV10, with spin. That is r²SCAN, a meta-GGA functional, with the nonlocal rVV10 term for dispersion forces. DFT starts from a learned potential's guess (PET-MAD or PET-OMat) where that lies near the starting structure, and from the starting structure too where the guess goes far. A few collinear magnetic orders are tried wherever a moment survives, and the relaxation keeps the starting symmetry unless such an order lowers it. All this is at 0 K, for perfectly ordered crystals, without zero-point energy, spin–orbit coupling or a Hubbard U."}, "values": {"volume_Å3_per_atom": 35.53, "density_g_per_cm3": 4.07, "formation_energy_eV_per_atom": -1.274, "cohesive_energy_eV_per_atom": 2.8, "band_gap_eV": 1.97, "least_direct_gap_eV": 1.97, "formation_energy_with_spin_orbit_eV_per_atom": -1.268, "band_gap_with_spin_orbit_eV": 1.86, "magnetic_order": "none"}, "structure": {"cell": {"a": 7.736, "c": 9.597}, "sites": [["Rb", "1a", 0, 0, 0], ["Rb", "2d", "1/3", "2/3", 0.3329], ["Sb", "2d", "1/3", "2/3", 0.8072], ["Br", "3e", 0.5, 0, 0], ["Br", "6i", 0.1658, 0.8342, 0.6582]], "relaxed_in": "r²SCAN+rVV10", "starting_structure": "a calculated one from the Materials Project", "before_relaxation": {"space_group": "P-3m1", "cell": {"a": 7.853, "c": 9.705}, "sites": [["Rb", "1a", 0, 0, 0], ["Rb", "2d", "1/3", "2/3", 0.3326], ["Sb", "2d", "1/3", "2/3", 0.8093], ["Br", "3e", 0.5, 0, 0], ["Br", "6i", 0.1687, 0.8313, 0.6597]]}}, "notes_on_the_results": {"notes": ["Relaxed Rb₃Sb₂Br₉: space group P-3m1, 14 atoms in the primitive cell, 35.53 Å³ per atom, 4.07 g/cm³", "Neighbours: Rb1 has 12 Br (6 at 3.87 and 6 at 3.96 Å) [RbBr₁₂ cuboctahedron]. Rb2 has 12 Br (3 at 3.85, 6 at 3.87 and 3 at 3.90 Å) [RbBr₁₂ cuboctahedron]. Sb has 6 Br (3 at 2.66 and 3 at 2.90 Å) [SbBr₆ octahedron, angles 84 to 94°]. Br1 has 2 Sb at 2.90 Å (180° apart) and 4 Rb (2 at 3.87 and 2 at 3.90 Å). Br2 has 1 Sb at 2.66 Å and 4 Rb (1 at 3.85, 2 at 3.87 and 1 at 3.96 Å).", "Formation energy: −1.274 eV per atom, from bcc Rb (space group Im-3m), rhombohedral Sb (space group R-3m) and solid Br₂ (space group Cmce).", "Magnetism: no moments survive from a start with parallel spins.", "Band gap (r²SCAN+rVV10): 1.97 eV, direct, at Γ.", "Band gap in r²SCAN+rVV10, with spin–orbit coupling: 1.86 eV, against 1.97 eV without it. With it the least direct gap is 1.87 eV.", "In r²SCAN+rVV10 the coupling raises the formation energy by 0.006 eV per atom, to −1.268."]}, "run_times": {"this_calculation": ["r²SCAN+rVV10 single point, 2 runs (14 atoms, 18 k-points): 20 s and 47 s (spin-polarised) on 4 vCPUs (Intel Xeon).", "r²SCAN+rVV10 relaxation (14 atoms, 18 k-points, 8 steps): 70 s on 4 vCPUs (Intel Xeon).", "r²SCAN+rVV10 relaxation (14 atoms, 100 k-points, 2 steps): 5 s on 16 vCPUs (AMD EPYC).", "r²SCAN+rVV10 single point with band energies (14 atoms, 18 k-points, bands at 44 k-points): 7 s on 16 vCPUs (AMD EPYC).", "r²SCAN+rVV10 single point with band energies, 2 runs (14 atoms, 18 k-points): 22 s (bands at 12 k-points) and 25 s (bands at 16 k-points) on 4 vCPUs (Intel Xeon).", "r²SCAN+rVV10+SOC single point with band energies, 2 runs (14 atoms, 18 k-points): 8 s (with a search for the band edges over many further k-points) and 15 s (bands at 10 k-points) on 16 vCPUs.", "Together these used 22 vCPU-minutes."]}}